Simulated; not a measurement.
{"material": "amorphous La₄₉Al₂₃Zr₁₆Sc₁₂ oxide", "nominal_atomic_percent": {"Al": 8.91, "La": 18.99, "O": 61.24, "Sc": 4.65, "Zr": 6.2}, "how_its_cells_were_made": "The learned potential PET-MAD-S 1.6 cooled 6 melts of about 98 atoms (starting temperature 3700 to 4300 K) at 81 to 95 K/ps, with its pressure corrected to DFT's, to 45% of their starting temperature, and then to 300 K in a few ps. VASP, in r²SCAN+rVV10 without spin, then relaxed each glass's atoms and volume at 0 K. Springs kept the hot anions from pairing. So fast a quench leaves more disorder than a real glass has, and the composition may really crystallise or unmix.", "cell": "Number 5 of 6. One cell's values scatter about the glass's.", "atoms_in_the_cell": {"Al": 9, "La": 18, "O": 60, "Sc": 5, "Zr": 6}, "structure": {"method": "A learned potential's quench, last relaxed in r²SCAN+rVV10 by our DFT code.", "cubic_cell_side_angstrom": 11.147, "positions_angstrom": {"Al": [[10.52, 7.06, 8.97], [0.85, 1.93, 6.83], [9.66, 11.12, 1.58], [5.18, 2.37, 4.97], [9.03, 9.53, 10.33], [0.62, 2.66, 1.25], [4.12, 10.67, 9.41], [1.08, 9.29, 8.55], [5.94, 8.59, 0.31]], "La": [[2.69, 3.89, 4.25], [6.26, 4.9, 10.82], [9.69, 4.12, 9.76], [0.85, 5.55, 6.77], [5.82, 8.82, 3.9], [6.82, 0.65, 10.29], [1.86, 7.73, 4.12], [9.26, 2.36, 4.55], [10.15, 9.75, 5.78], [3.35, 3.07, 8.33], [3.52, 6.95, 9.09], [8.93, 8.33, 2.78], [3.74, 2.31, 0.95], [1.06, 0.63, 10.03], [8.84, 6.12, 5.57], [6.8, 8.39, 8.1], [3.43, 10.73, 6.18], [1.24, 0.26, 3.42]], "O": [[4.86, 4.83, 8.13], [3.56, 1.61, 4.97], [8.04, 0.63, 1.57], [10.82, 2.2, 8.19], [10.32, 4.42, 4.0], [0.7, 9.34, 10.27], [1.95, 5.02, 8.89], [5.72, 10.2, 5.78], [6.98, 8.7, 1.78], [10.55, 6.86, 1.99], [1.77, 2.56, 2.55], [10.08, 10.63, 3.28], [4.52, 8.17, 1.61], [10.99, 4.17, 0.99], [9.95, 5.73, 7.97], [0.87, 7.62, 8.13], [6.11, 2.52, 0.48], [11.03, 6.29, 10.45], [8.09, 10.18, 7.66], [3.59, 9.78, 3.71], [5.42, 6.67, 4.35], [1.38, 9.82, 5.24], [9.82, 9.46, 0.81], [2.16, 1.11, 7.69], [5.59, 7.23, 10.3], [2.36, 0.27, 0.99], [2.57, 5.76, 2.85], [5.58, 5.48, 1.79], [2.79, 9.77, 8.65], [6.68, 1.44, 4.52], [8.24, 8.45, 5.06], [7.26, 9.42, 10.42], [2.26, 6.94, 0.13], [8.09, 6.09, 3.31], [9.3, 8.23, 9.21], [5.51, 10.76, 8.36], [6.88, 6.05, 6.86], [5.05, 0.38, 1.96], [8.48, 4.94, 0.4], [10.87, 1.19, 1.23], [3.81, 1.21, 9.9], [10.98, 7.33, 5.28], [0.27, 1.39, 5.27], [3.62, 4.67, 0.0], [2.8, 6.05, 5.7], [8.21, 3.8, 6.0], [7.88, 3.44, 2.8], [1.72, 3.44, 6.46], [5.0, 3.04, 3.14], [4.68, 9.87, 10.88], [5.51, 2.14, 6.82], [4.62, 7.78, 7.3], [7.63, 1.67, 8.34], [1.53, 2.8, 10.84], [8.85, 0.7, 6.09], [7.59, 4.23, 9.04], [9.33, 0.12, 10.09], [1.58, 8.98, 2.04], [5.28, 4.18, 5.34], [11.12, 10.48, 7.89]], "Sc": [[6.27, 4.94, 3.48], [4.85, 6.1, 6.16], [9.41, 0.68, 8.13], [3.8, 6.28, 1.45], [1.56, 4.98, 10.84]], "Zr": [[6.7, 3.93, 7.29], [6.85, 0.45, 6.67], [3.65, 10.04, 1.65], [0.55, 7.98, 0.64], [9.48, 5.0, 2.21], [6.61, 1.79, 2.4]]}}, "density": {"method": "The volume that VASP's r²SCAN+rVV10 gave after the learned potential's quench.", "known_error": "It was 4% from the measured density (root mean square) in 45 oxide glasses and dense films.", "g_per_cm3": 5.37}, "thermal_conductivity": {"method": "Calculated by the harmonic theory of Allen and Feldman, in r²SCAN+rVV10 without spin, by our plane-wave PAW DFT code. That relaxed the cell's atoms again at its volume, to 0.003 eV/Å, and found its force constants by perturbation theory, at 500 eV and Γ. They were interpolated to 4×4×4 wavevectors, with the long-ranged forces of the Born charges. A mode's diffusivity sums its couplings to the others by the heat flux, and we gave that sum's delta function a Gaussian's standard deviation of 1 meV, which is four spacings of the lower half of the modes. The modes have Bose–Einstein statistics, and the structure is frozen at every temperature. Anharmonicity, the long free paths of sound waves, any electrons' heat and a film's interfaces are left out.", "known_error": "It usually reads low, and it failed its check on films. For about 55 bulk oxide glasses at room temperature, it gave a median 0.8 of the measured value, and 0.65 to 1.1 for eight in ten. About a quarter of those were measured as diffusivities, which we multiplied by our own heat capacities. For 19 oxide and nitride films the median was 0.8 too, but that range was 0.5 to 1.6, and it predicted the changes between one laboratory's films no better than assuming none. In–Zn and In–Ga–Zn oxides read 0.45 to 0.75, and no oxide of Hf or Zr could be checked. Other temperatures are nearly unchecked, and the cold values can be much lower still, as Si₃N₄'s was at 100 K.", "at_300_k_w_per_m_k": 0.82, "along_x_y_and_z_at_300_k_w_per_m_k": [0.86, 0.803, 0.797], "by_temperature_w_per_m_k": {"100 K": 0.408, "150 K": 0.572, "200 K": 0.687, "250 K": 0.766, "300 K": 0.82, "400 K": 0.885, "500 K": 0.92, "600 K": 0.941}}, "dielectric_response": {"method": "Perturbation theory in r²SCAN+rVV10 by our DFT code, on a shifted 2×2×2 mesh, with the ions' part from the harmonic modes at Γ. One soft mode can dominate that part in a cell.", "known_error": "These weren't themselves checked against measurements. In 356 oxide cells both constants were a median 2% above those of a method in VASP, whose static constant erred by about 25% against measured oxides. That one was 1.6 to 1.8 times too high for five of nine films with much La or Zr, and only 0.4 to 0.6 of the four highest measured constants, those of Nb₂O₅, SrTa₂O₆, LaLuO₃ and a bismuth borate.", "electronic_dielectric_constant": 4.09, "static_dielectric_constant": 24.2, "mean_born_charges_e": {"Al": 2.77, "La": 4.11, "O": -2.45, "Sc": 3.61, "Zr": 5.05}}, "run_times": ["r²SCAN+rVV10 relaxation, perturbation theory with a field and Allen–Feldman sums in our DFT code (98 atoms): 627 s on 16 vCPUs (AMD EPYC)."]}